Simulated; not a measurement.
{"material": "amorphous SiO₂/largely crystalline HfO₂ with an oxide layer of 75% Zr and 25% Na", "family": "dipole layers between amorphous silica and largely crystalline hafnia", "design": {"dopant": "Zr", "codopant": "Na", "share": 25}, "added_cations_1e14_per_cm2": {"Na": 1.81, "Zr": 5.44}, "method": "Learned potentials made this structure. NEP89 quenched the two films, and PET-MAD relaxed them, and then, with every mass set to 25 u, melted the middle of the stack at 5000 K, held it at 3200 K for 4.5 ps, cooled it to 1400 K in 9 ps and then to 100 K, and relaxed it. r²SCAN at 500 eV (PAW, Γ point, dipole correction) then relaxed it for up to 12 steps, towards 0.12 eV/Å. Atoms tagged 0 stayed where the potentials put them, and those tagged 2 moved as one body. The undoped stacks' and crystalline oxides' values were calculated beforehand in the DFT code, with the same PAW files. A threshold shift is the vacuum step of a blank, which is the same stack with a layer of HfO₂, less this stack's.", "check_against_measurements": "This method missed its check: for six elements, differences between mean shifts were 0.32 V off, where 0.25 was allowed and predicting no change gives 0.44. That supports a large change's direction, and not its size. The other quantities are unchecked. No measured shift was compared for Na. No measured shift was compared for Zr.", "limits": "There is no silicon channel, gate metal or fixed charge, and the layer was put at the interface by hand. The potentials have no explicit long-range electrostatics. PET-MAD's energies favour large dipoles more than r²SCAN's do, so it probably exaggerates differences between layers. The slab's free faces can set its gap. The melt's height is fixed by an assumed volume for each oxide, which the added thickness mostly repeats.", "note": "This is one small glass. Its step scatters from glass to glass by 0.6 to 1.2 V, depending on the layer, so only the mean of many is a prediction. A state's shares are as the DFT code divides it among the atoms, and another division would give other shares.", "zero_of_the_shifts": "The blank only adds HfO₂ to HfO₂, which should shift nothing, yet its vacuum step lies 0.26 ± 0.05 V from that of the stack with no layer, for an unknown cause. So the zero of these shifts is unsure by about that much, and those from the blank were mostly more negative than the measured ones.", "threshold_shift_of_all_cells_V": {"mean": -0.462, "standard_error": 0.076, "cells": 128, "mean_from_the_stack_with_no_layer": -0.198}, "r2SCAN": {"vacuum_step_hafnia_less_silica_eV": -1.87, "slab_gap_eV": 4.245, "highest_filled_state_shares": {"Si": 0.0, "O": 0.95, "Hf": 0.04, "Zr": 0.01, "Na": 0.0}, "lowest_empty_state_shares": {"Si": 0.0, "O": 0.4, "Hf": 0.41, "Zr": 0.19, "Na": 0.0}, "threshold_shift_V": 0.265, "largest_force_left_eV_per_angstrom": 0.114, "dopants": {"Na": {"effective_coordination_number": 4.27, "oxygen_bond_angstrom": 2.39, "share_of_its_oxygens_on_Si": 1.0, "share_of_its_oxygens_on_Hf": 0.44}, "Zr": {"effective_coordination_number": 5.25, "oxygen_bond_angstrom": 2.053, "share_of_its_oxygens_on_Si": 0.57, "share_of_its_oxygens_on_Hf": 0.6}}, "Si_O_Si_bridges": 36, "oxygens_on_one_Si": 24, "O_O_bonds": 0}, "structure_from_the_learned_potentials": {"cell_angstrom": [10.5, 10.5, 29.0], "elements": "Si Si O O Si O O Si O Si Si Si O O O O Si Si O O O O Si O O O O O Si O Si O O O O O Si O Si O Si O O O O O O O O O Si O Si Si Si Si O Si O O O O O Si Si O O O O O O Si O Hf O Hf O O O O O O O O O Hf O Hf Hf O O O O O O Hf Hf O Hf Hf O O O O O O Hf Hf O Hf Hf Hf O O Hf O Hf O O Hf O Hf O O Hf Hf O Hf O O O O O O Hf O O O O Hf O Hf O O O O O O Zr O O Zr O O O Zr Na O Zr O Zr Zr Na O O", "tags": "011000010001101000101101010110100101011010111000000101110001111011010101222121111121211212211212111121122221112122212222222212112221112211221111111111111111111111111", "positions_angstrom": [[4.136, 7.156, 6.354], [7.457, 0.348, 11.266], [7.73, 1.857, 10.742], [8.192, 3.64, 8.673], [0.783, 10.255, 6.006], [3.46, 0.611, 9.039], [5.888, 6.121, 8.573], [0.663, 7.054, 11.655], [10.328, 5.417, 7.951], [1.398, 2.364, 6.5], [1.23, 7.497, 5.926], [2.724, 5.197, 16.473], [8.111, 9.624, 10.446], [1.045, 3.868, 6.076], [2.523, 2.825, 9.977], [9.166, 0.664, 8.872], [3.33, 0.616, 7.431], [4.938, 7.411, 8.97], [1.473, 4.145, 16.48], [4.761, 0.127, 6.892], [9.202, 3.956, 16.911], [7.95, 7.205, 11.39], [5.347, 4.935, 7.551], [3.329, 0.861, 11.596], [4.253, 4.158, 8.46], [2.75, 6.309, 15.321], [7.31, 9.97, 7.108], [1.006, 6.477, 10.139], [8.891, 8.237, 10.575], [4.71, 5.647, 6.235], [8.459, 3.228, 10.258], [0.608, 2.029, 7.881], [0.932, 1.259, 5.371], [1.029, 0.679, 10.13], [3.703, 7.352, 7.913], [3.695, 4.885, 11.042], [5.804, 9.42, 7.176], [5.01, 2.711, 10.721], [5.785, 7.453, 14.413], [8.168, 1.87, 6.726], [10.456, 1.56, 9.28], [9.794, 10.191, 6.603], [7.939, 0.167, 12.806], [5.848, 0.208, 11.109], [0.792, 7.896, 16.356], [0.265, 6.257, 5.482], [1.03, 7.616, 7.555], [5.348, 8.243, 6.108], [2.071, 10.156, 7.025], [5.714, 8.797, 8.68], [7.937, 3.423, 7.099], [10.04, 2.814, 10.21], [8.584, 0.428, 7.35], [2.547, 1.209, 10.226], [3.906, 3.673, 9.989], [10.355, 9.254, 16.426], [6.418, 3.913, 6.922], [10.377, 4.962, 6.389], [2.784, 7.264, 5.498], [4.515, 7.508, 10.507], [2.057, 7.232, 12.426], [8.139, 4.35, 11.387], [10.256, 6.071, 12.615], [0.256, 6.779, 8.72], [4.895, 1.379, 11.689], [5.489, 8.966, 13.803], [2.973, 2.084, 6.802], [9.408, 7.631, 9.145], [0.846, 8.879, 5.155], [10.282, 8.402, 11.455], [8.918, 4.305, 6.144], [8.01, 4.832, 16.282], [3.539, 0.353, 23.781], [10.159, 7.351, 22.317], [6.025, 2.101, 22.017], [8.615, 5.654, 19.639], [6.022, 5.6, 22.024], [7.409, 0.351, 20.015], [6.805, 1.95, 18.163], [6.596, 4.024, 16.304], [7.41, 7.523, 14.191], [2.217, 0.443, 19.986], [0.773, 9.099, 22.025], [10.27, 5.688, 18.398], [0.771, 5.602, 22.03], [3.025, 8.107, 16.402], [3.09, 9.232, 14.892], [2.246, 2.102, 23.409], [6.092, 7.357, 18.07], [8.787, 3.85, 23.786], [8.748, 2.106, 21.821], [9.173, 9.28, 15.382], [9.968, 0.051, 20.222], [3.501, 2.108, 21.825], [2.558, 6.211, 17.793], [10.158, 3.851, 22.314], [3.055, 2.368, 19.801], [3.102, 1.798, 14.669], [0.224, 3.674, 18.191], [5.723, 0.279, 18.034], [6.023, 9.1, 22.022], [0.652, 0.138, 16.537], [7.022, 9.213, 18.049], [3.499, 9.099, 21.828], [3.537, 3.85, 23.783], [8.745, 5.6, 21.829], [2.245, 5.6, 23.414], [3.399, 9.1, 19.736], [6.345, 0.135, 15.657], [8.395, 9.167, 19.711], [2.244, 9.099, 23.412], [8.219, 2.163, 19.707], [8.787, 0.354, 23.776], [8.786, 7.351, 23.787], [7.494, 9.099, 23.41], [9.857, 7.445, 20.181], [10.162, 0.351, 22.308], [6.346, 3.85, 23.835], [3.496, 5.6, 21.827], [7.496, 2.102, 23.406], [3.536, 7.35, 23.782], [4.911, 0.352, 22.311], [6.348, 0.353, 23.835], [1.096, 3.849, 23.841], [3.473, 5.692, 19.74], [7.494, 5.6, 23.412], [7.37, 7.284, 19.704], [5.741, 3.754, 18.106], [1.098, 0.352, 23.835], [1.096, 7.353, 23.845], [6.346, 7.351, 23.838], [1.673, 2.092, 18.126], [3.955, 4.122, 16.428], [5.035, 5.644, 18.38], [4.908, 3.85, 22.31], [8.748, 9.097, 21.827], [4.563, 3.859, 20.21], [2.01, 9.077, 18.204], [0.774, 2.103, 22.022], [4.908, 7.349, 22.311], [4.76, 0.158, 19.878], [7.514, 9.64, 14.396], [4.096, 0.538, 16.693], [2.137, 7.298, 20.072], [5.286, 7.368, 15.961], [9.702, 1.875, 18.432], [8.381, 5.152, 14.718], [2.052, 4.12, 19.537], [3.839, 6.534, 12.009], [5.238, 6.24, 13.46], [4.445, 8.682, 17.929], [8.296, 5.816, 12.756], [9.827, 9.062, 18.06], [7.705, 6.088, 17.378], [9.762, 3.843, 20.121], [0.744, 7.404, 18.651], [0.344, 6.042, 14.914], [5.263, 1.58, 13.237], [0.681, 0.341, 18.631], [4.689, 7.432, 20.175], [2.938, 2.269, 16.493], [4.446, 0.21, 14.674], [5.305, 3.666, 14.417], [7.281, 4.076, 19.468], [4.27, 2.346, 18.218]]}, "structure_after_r2SCAN": {"cell_angstrom": [10.5, 10.5, 29.0], "elements": "Si Si O O Si O O Si O Si Si Si O O O O Si Si O O O O Si O O O O O Si O Si O O O O O Si O Si O Si O O O O O O O O O Si O Si Si Si Si O Si O O O O O Si Si O O O O O O Si O Hf O Hf O O O O O O O O O Hf O Hf Hf O O O O O O Hf Hf O Hf Hf O O O O O O Hf Hf O Hf Hf Hf O O Hf O Hf O O Hf O Hf O O Hf Hf O Hf O O O O O O Hf O O O O Hf O Hf O O O O O O Zr O O Zr O O O Zr Na O Zr O Zr Zr Na O O", "tags": "011000010001101000101101010110100101011010111000000101110001111011010101222121111121211212211212111121122221112122212222222212112221112211221111111111111111111111111", "positions_angstrom": [[4.136, 7.156, 6.354], [7.424, 0.291, 11.143], [7.688, 1.817, 10.676], [8.192, 3.64, 8.673], [0.783, 10.255, 6.006], [3.46, 0.611, 9.039], [5.888, 6.121, 8.573], [0.683, 7.094, 11.599], [10.328, 5.417, 7.951], [1.398, 2.364, 6.5], [1.23, 7.497, 5.926], [2.86, 4.906, 16.049], [8.058, 9.572, 10.304], [1.045, 3.868, 6.076], [2.511, 2.821, 9.972], [9.166, 0.664, 8.872], [3.33, 0.616, 7.431], [4.938, 7.411, 8.97], [1.587, 3.872, 16.121], [4.761, 0.127, 6.892], [9.276, 3.639, 16.705], [7.949, 7.221, 11.386], [5.347, 4.935, 7.551], [3.348, 0.857, 11.57], [4.253, 4.158, 8.46], [2.887, 6.023, 14.894], [7.31, 9.97, 7.108], [1.052, 6.513, 10.101], [8.876, 8.223, 10.525], [4.71, 5.647, 6.235], [8.444, 3.179, 10.226], [0.608, 2.029, 7.881], [0.932, 1.259, 5.371], [1.03, 0.665, 10.124], [3.703, 7.352, 7.913], [3.653, 4.891, 11.043], [5.804, 9.42, 7.176], [5.007, 2.729, 10.694], [5.934, 7.231, 14.237], [8.168, 1.87, 6.726], [10.462, 1.548, 9.277], [9.794, 10.191, 6.603], [7.941, 0.071, 12.662], [5.814, 0.173, 10.979], [0.958, 7.605, 16.0], [0.265, 6.257, 5.482], [1.03, 7.616, 7.555], [5.348, 8.243, 6.108], [2.071, 10.156, 7.025], [5.714, 8.797, 8.68], [7.937, 3.423, 7.099], [10.026, 2.783, 10.223], [8.584, 0.428, 7.35], [2.541, 1.206, 10.218], [3.882, 3.686, 9.982], [10.561, 8.986, 16.047], [6.418, 3.913, 6.922], [10.377, 4.962, 6.389], [2.784, 7.264, 5.498], [4.504, 7.471, 10.51], [2.067, 7.297, 12.371], [8.087, 4.294, 11.337], [10.284, 6.043, 12.478], [0.256, 6.779, 8.72], [4.915, 1.363, 11.603], [5.666, 8.722, 13.567], [2.973, 2.084, 6.802], [9.387, 7.587, 9.117], [0.846, 8.879, 5.155], [10.266, 8.424, 11.397], [8.918, 4.305, 6.144], [8.152, 4.586, 16.061], [3.673, 0.062, 23.415], [10.292, 7.059, 21.951], [6.159, 1.81, 21.651], [8.754, 5.367, 19.266], [6.156, 5.309, 21.658], [7.539, 0.055, 19.604], [6.952, 1.679, 17.806], [6.725, 3.819, 16.002], [7.56, 7.308, 14.176], [2.336, 0.145, 19.642], [0.907, 8.808, 21.659], [10.452, 5.398, 18.044], [0.905, 5.31, 21.665], [3.194, 7.816, 16.083], [3.277, 8.901, 14.555], [2.38, 1.81, 23.043], [6.162, 7.077, 17.911], [8.921, 3.558, 23.42], [8.882, 1.815, 21.456], [9.412, 9.081, 14.975], [10.104, -0.259, 19.862], [3.635, 1.817, 21.459], [2.717, 5.918, 17.382], [10.292, 3.559, 21.948], [3.225, 2.047, 19.433], [3.064, 1.356, 14.367], [0.379, 3.383, 17.868], [5.922, -0.031, 17.677], [6.157, 8.808, 21.656], [0.873, -0.14, 16.195], [7.182, 8.87, 17.722], [3.633, 8.807, 21.463], [3.67, 3.559, 23.418], [8.879, 5.308, 21.463], [2.378, 5.308, 23.048], [3.524, 8.851, 19.385], [6.495, -0.137, 15.477], [8.553, 8.866, 19.349], [2.378, 8.808, 23.046], [8.362, 1.878, 19.343], [8.921, 0.062, 23.41], [8.92, 7.059, 23.421], [7.627, 8.808, 23.044], [10.006, 7.167, 19.8], [10.295, 0.06, 21.943], [6.48, 3.558, 23.469], [3.63, 5.308, 21.461], [7.629, 1.81, 23.04], [3.67, 7.058, 23.416], [5.045, 0.06, 21.945], [6.482, 0.061, 23.469], [1.23, 3.558, 23.475], [3.576, 5.376, 19.37], [7.627, 5.308, 23.046], [7.51, 7.002, 19.462], [5.896, 3.464, 17.797], [1.232, 0.06, 23.469], [1.23, 7.061, 23.479], [6.479, 7.06, 23.472], [1.816, 1.805, 17.803], [4.065, 3.821, 15.952], [5.131, 5.331, 18.021], [5.042, 3.559, 21.944], [8.881, 8.805, 21.461], [4.703, 3.558, 19.856], [2.162, 8.789, 17.854], [0.907, 1.811, 21.656], [5.042, 7.057, 21.945], [4.872, -0.064, 19.55], [7.661, 9.433, 14.192], [4.212, 0.268, 16.381], [2.291, 7.003, 19.69], [5.336, 7.098, 15.736], [9.862, 1.571, 18.097], [8.606, 4.978, 14.559], [2.198, 3.824, 19.193], [3.846, 6.52, 12.035], [5.47, 6.025, 13.243], [4.606, 8.474, 17.634], [8.33, 5.754, 12.659], [9.985, 8.787, 17.667], [7.847, 5.793, 17.204], [9.904, 3.56, 19.762], [0.888, 7.121, 18.276], [0.438, 5.686, 14.654], [5.358, 1.5, 13.138], [0.816, 0.053, 18.275], [4.851, 7.143, 19.785], [3.023, 1.993, 16.132], [4.552, -0.042, 14.404], [5.534, 3.616, 14.072], [7.412, 3.776, 19.18], [4.392, 2.116, 17.829]]}, "run_times": ["melt and quench of 2 cells with the learned potential PET-MAD, 64 runs (165 atoms): 2,110 to 6,546 s each on 4 vCPUs (AMD EPYC, Intel Xeon).", "r²SCAN relaxation, 128 runs (165 atoms): 109 to 1,124 s each on 16 vCPUs (AMD EPYC, Intel Xeon).", "HSE06 single point, 4 runs (165 atoms): 453 to 757 s each on 16 vCPUs (AMD EPYC)."]}